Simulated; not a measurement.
{"formula": "K2SeBr6", "space_group": "Fm-3m", "property": "refractive index and optical absorption", "method": {"name": "r²SCAN+rVV10 by independent particles, moved to HSE06's gap, without excitons, local fields, phonons or spin–orbit coupling", "program": "dft", "known_error": "In our tests on 54 crystals with direct gaps over 1.2 eV, it missed the refractive index measured below the gap by 3% on average, while Abbe numbers were about a quarter too high, and absorption near the edge was often only half the measured."}, "notes": ["The onsets share the error of HSE06's gap. In our tests on 150 semiconductors to which it gave 1 to 4 eV, HSE06 missed the measured gap by 0.3 eV on average, and was up to about 1 eV too narrow in ionic ones.", "The remaining notes are on the crystal's structure and ground state.", "A real form can lie above another if it is made at high pressure or temperature. DFT can also misrank two forms, as r²SCAN puts rutile above anatase, and hcp Co above bcc.", "The gap of a halide in r²SCAN+rVV10 is typically 25 to 35% too narrow, by our tests."], "caution": "Some of these results are doubtful; see the notes after them.", "structure": {"cell": {"a": 10.357}, "sites": [["K", "8c", 0.25, 0.25, 0.25], ["Se", "4a", 0, 0, 0], ["Br", "24e", 0.2482, 0, 0]], "relaxed_in": "r²SCAN+rVV10", "starting_structure": "a measured one from the Crystallography Open Database"}, "values": {"refractive_index_at_long_wavelengths": 2.35, "electronic_permittivity": 5.54, "refractive_index_at_589_nm": 2.7, "abbe_number": null, "onset_of_direct_absorption_at_1_per_μm_eV": 2.64, "onset_above_band_gap_eV": 0.37, "onset_of_direct_absorption_at_10_per_μm_eV": 2.68, "direct_absorption_at_589_nm_per_μm": 0, "efficiency_of_an_ideal_solar_cell_0.5_μm_thick_by_direct_absorption_percent": 8.3}, "ground_state": {"method": "r²SCAN+rVV10", "program": "dft", "energy_above_hull_meV_per_atom": 8, "magnetic_order": "none"}, "notes_on_the_results": {"notes": ["Every transition is moved up by 0.45 eV, which makes the least direct gap 2.64 eV, as in HSE06. The band gap in HSE06 is 2.27 eV, and without phonons nothing is absorbed between the two.", "The transition across r²SCAN+rVV10's least direct gap, at L, is allowed: its Kane energy 2|p|²/m is 4.66 eV, as a mean over polarisations. That is summed over the 4 transitions within about 0.03 eV of the lowest.", "Up to 10 eV, the mean ε₂, smoothed, has peaks of 8.1 at 3.1 eV, 8.1 at 3.6 eV, 10 at 4.1 eV and 6.5 at 8.8 eV.", "The index rises by 0.5466 from 656 to 486 nm, for an Abbe number of 3.1, which doesn't count, since the crystal absorbs at or near those wavelengths.", "Sunlight (AM1.5G) offers 9.4 mA/cm² above the band gap of 2.27 eV, of which a film 500 nm thick on a mirror, with no reflection at its front, absorbs 4.6 by direct transitions. With only the radiative loss of a perfect absorber with that gap, a film's efficiency would be 8.3%. With so indirect a gap a real film also absorbs with a phonon's help, as silicon does, and could be far more efficient.", "Spin–orbit coupling, which is left out, narrows the band gap by 0.10 eV, and may move the onsets by as much.", "The remaining notes are on the crystal's structure and ground state.", "The crystal lies 8 meV per atom above another structure of this formula, one built by analogy with a form of K₂TeBr₆, in space group P2_1/c."]}, "run_times": {"this_property": ["HSE06 single point (9 atoms, 4×4×4 k-mesh): 11 s on 16 vCPUs (AMD EPYC).", "r²SCAN+rVV10 single point with independent-particle optics, 2 runs (9 atoms, 4×4×4 k-mesh): 16 s (1 k-point for the optics, 18 empty bands) and 46 s (49 empty bands) on 4 vCPUs (AMD EPYC).", "Together these used 7.1 vCPU-minutes."]}}